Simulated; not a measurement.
{"formula": "Al2AmS4", "space_group": "Cccm", "property": "magnetocrystalline anisotropy and orbital moments", "method": {"name": "r²SCAN with spin–orbit coupling", "program": "dft", "known_error": "On insulators with first-row d³ or high-spin d⁵ ions in our tests, it missed the measured anisotropy by up to 0.35 meV per magnetic atom."}, "notes": ["The finest k-mesh has 108 points, with a smearing of 0.05 eV.", "The anisotropy is for 0 K, and includes the dipolar energy.", "The remaining notes are on the crystal's structure and ground state.", "Nearly all the compounds of Am from which the hull is built are copies of like elements' compounds, so a missing competing phase is likelier than usual.", "A partly filled 5f shell has several states in r²SCAN, and a calculation can end in one that is up to 0.1 eV per atom above the lowest, with another gap and another ranking of the magnetic orders. In our tests against measurement, r²SCAN bound trivalent americium too weakly, by about 0.8 eV for each Am atom, and tetravalent by 0.4. So it can make americium divalent where it really isn't.", "The ground state's moments on americium are the spins alone, without the orbital moments that spin–orbit coupling brings. In trivalent americium, the usual kind, the orbital moment cancels the spin, so americium may really have no moment.", "r²SCAN puts the filled 5f levels of americium too high and the empty ones too low, so the real gap may be much wider than r²SCAN's.", "With spin–orbit coupling a gap in r²SCAN is usually too narrow, so it needn't be nearer the real one than the gap without.", "r²SCAN can choose the wrong magnetic order, or give one to a crystal that really has none."], "structure": {"cell": {"a": 5.946, "b": 10.348, "c": 10.392}, "sites": [["Al", "8l", 0.0011, 0.2609, 0], ["Am", "4a", 0, 0, 0.25], ["S", "8k", 0.25, 0.25, 0.1644], ["S", "8l", 0.2335, 0.914, 0]], "relaxed_in": "r²SCAN", "starting_structure": "a guess, made by putting other elements into another crystal's structure, with its cell estimated from like compounds, by learned potentials and a fit to DFT's volumes"}, "values": {"anisotropy_constant_MJ_per_m3": 5.2, "anisotropy_energy_meV_per_magnetic_atom": 5.2, "easy_axis": "a", "hard_axis": "c", "direction_is_clear_of_the_known_error": true}, "ground_state": {"method": "r²SCAN", "program": "dft", "energy_above_hull_meV_per_atom": 0, "magnetic_order": "ferromagnetic"}, "notes_on_the_results": {"notes": ["The anisotropy is from self-consistent runs with spin–orbit coupling, which is too strong in a 5f shell for second variation. In r²SCAN, without the coupling, the spin moments within atomic spheres are Am 6.63 μB. Without spin–orbit coupling, and on a rough k-mesh, the gap is about 1.1 eV. With the coupling, the narrowest in the self-consistent runs is 0.42 eV.", "The easiest direction is a. Spins along b cost 5.18 meV per magnetic atom more, and along c, the hardest, 6.08. The barrier between the first two is K = 5.20 MJ/m³.", "The half-filled 5f shell's orbital moment isn't found here, so no magnetisation, anisotropy field or hardness is given. None of our tests had such a shell."]}, "run_times": {"this_property": ["r²SCAN single point with force-theorem magnetic anisotropy (14 atoms, 32 k-points, spin-polarised): 2.2 min on 4 vCPUs (Intel Xeon).", "pymatgen, Ewald sums of magnetic dipoles: 1 s on 4 vCPUs (Intel Xeon).", "r²SCAN+SOC single point, 6 runs (14 atoms): from 42 s to 91 s (both of those: 108 k-points) on 16 vCPUs, summing to 6.6 min.", "Together these used 1.9 vCPU-hours."]}}